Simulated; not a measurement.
{"what": "Modifying a surface, as before an etch: added HF, on bare amorphous Al₂O₃", "coverage": "3 HF molecules in the cell, which is 2.7 per nm²", "series": "The coverage changes, through 1, 3, 6, 8, 11 and 16 in the cell.", "method": "Plane-wave PAW DFT in our DFT code, with a smooth cutoff centred on 570 eV, a Γ-centred 2×2 mesh, a dipole correction, and Gaussian smearing of 0.02 eV, extrapolated to zero. Slabs and gases were relaxed in r²SCAN+rVV10. RPBE, rev-vdW-DF2 and HSE06 are single points on the r²SCAN+rVV10 structures and lattice, and of those only rev-vdW-DF2 has dispersion. The cell keeps the untreated lattice, so a modified layer can be strained. Energies have no zero-point, thermal or spin–orbit terms, and none is a barrier. Each slab's energy had a search for lower electronic states, spin-polarised ones included (a lighter one in HSE06). Each gas is the lowest of a few shapes, in each functional's own lowest spin, which needn't be the measured ground state.", "starting_surface": "Al₃₆H₆O₅₇, over 110.9 Å². The slab was cut from a glass that the learned potential PET-MAD-S 1.6 quenched from the melt, and that r²SCAN+rVV10 relaxed to zero stress. Its lower part is held, and carries three split water molecules. That potential placed the water, and annealed the slab, and r²SCAN+rVV10 then chose among several forms. This is one patch of 1.1 nm² of one glass, whose sites differ from each other and from other patches'.", "search": "Basin hopping with short anneals, on the learned potentials PET-MAD-XS and PET-MAD-S (1.6), which have no spin, tried 4,888 structures, with the added atoms on the surface, in its bonds and beneath it. From the lowest, 200 more were tried on another learned potential. The lowest structures with other added elements were also tried here, first on a learned potential. The surface's own atoms could move, but none was added or lost. A structure didn't count if a molecule had come off (but for a hydride that hydrogen bonds hold), if two like added atoms had bonded, if one lay among the held atoms, or if it stood over 6 Å above the starting top. DFT calculated 20 of them and relaxed 16, with PET-MAD-S choosing the optimiser's steps. The lowest in this cell needn't be the real surface's form, nor one that it can reach.", "known_errors": "This surface's values haven't been checked against measurements. On elemental metals, r²SCAN+rVV10 overbound 14 measured adatoms by a mean 12% of their bonds (0.41 eV), and RPBE erred by 5%. Against nine measured enthalpies of reactions among main-group gases, the bare electronic energies were off by a mean 2% (0.16 eV) in r²SCAN+rVV10, 8% in RPBE, 5% in rev-vdW-DF2 and 2% in HSE06. Against four of tungsten's fluorides, which also lack spin–orbit coupling, r²SCAN+rVV10 overbound by a mean 7% (0.9 eV). Removal energies haven't been checked against measurements, and aren't etch rates. They can jump by several eV between coverages, with how well the hole heals. Of about 1,600 whose remaining atoms another calculation also reached, a fifth were over 10% lower with the rest in its lowest known form. RPBE's removal energies can be far below the others'. In one test each on Si, TiN and HfO₂, relaxing the slabs in RPBE at its own volume raised them by 1, 5 and 19% (up to 0.65 eV), which closed under a fifth of that difference. A second search, twice as hard and from another seed, ended over 0.05 eV a cell above or below the first in 3 of 78 plain overlayers, and in 33 of 76 rebuilt layers. Those 33 differed by a median 3% of the mean reaction energy (0.04 eV), and four by over 10%. On the same structures and one k-point, VASP differed from our DFT code by a mean 0.7% in both 173 reaction energies (0.01 eV) and 100 removal energies (0.03 eV). Lower structures can still have been missed. A rebuilt layer's shift of levels depends on the structure that its search ended in, which all the methods share. In 76 such layers a second search moved it by a mean 22% (0.24 eV) in r²SCAN+rVV10, and by up to 2 eV, with a change of sign. It moved 78 plain overlayers' shifts by a mean 4%, and seven of those by 0.05 to 0.5 eV.", "lowest_structure_in_r²SCAN+rVV10": "Back bonds broken in the cell: 2. Added atoms that lie beneath a neighbour, other than H on N, O or a halogen: 1. Atoms other than H, N, O, S and halogens that lie over 1.2 Å from the starting places that they best match: 1 Al (up to 1.9 Å; 1 lifted by over 1.5 Å, and at most 1.8). Still whole: 0 of the 3 HF. New bonds among the surface's own atoms: 5 Al–O.", "reaction_energies_eV (negative is downhill)": [{"reaction": "HF(g) → HF(surface, split or whole)", "mean_from_the_starting_surface": {"r²SCAN+rVV10": -2.38, "RPBE": -1.85, "rev-vdW-DF2": -2.18, "HSE06": -2.17}, "methods_on_its_sign": "they agree", "mean_from_1_to_3_in_the_cell": {"r²SCAN+rVV10": -2.17, "RPBE": -1.62, "rev-vdW-DF2": -1.94, "HSE06": -1.98}}], "taking_off_an_atom": {"about": "The energy to take one atom of the surface into the gas, alone or with ligands from within 5 Å. PET-MAD-S ranked up to 12 unlike atoms that have enough within that reach, mostly with only their own and the nearest others, and DFT relaxed what the easiest of those left behind. That had no further search, so each value is an upper bound on its reaction's energy in this cell. A lone atom was taken from a modified site. Bonds and moves are net changes, since a like atom can drop into the hole. Only these products were tried.", "from_this_surface": [{"leaves_as": "AlF₃(g)", "its_unpaired_electrons_in_r²SCAN+rVV10": 0, "energy_eV": {"r²SCAN+rVV10": 5.55, "RPBE": 4.05, "rev-vdW-DF2": 4.84, "HSE06": 5.09}, "methods_on_the_sign": "they agree", "bonds_cut": {"Al–O": 4, "Al–F": 3}, "net_bonds_gained_by_the_rest": {"Al–O": 3}, "its_ligands": "It had 1 of its 3 ligands, and took 2 from other atoms.", "atoms_tried": 5, "largest_move_of_the_rest_Å": 2.39}, {"leaves_as": "H₂O(g)", "its_unpaired_electrons_in_r²SCAN+rVV10": 0, "energy_eV": {"r²SCAN+rVV10": 3.3, "RPBE": 2.45, "rev-vdW-DF2": 2.96, "HSE06": 3.03}, "methods_on_the_sign": "they agree", "bonds_cut": {"Al–O": 2, "O–H": 1}, "net_bonds_gained_by_the_rest": {"Al–O": 1}, "its_ligands": "It had 1 of its 2 ligands, and took 1 from other atoms.", "atoms_tried": 12, "largest_move_of_the_rest_Å": 0.97}]}, "the_modified_layer": {"about": "All in r²SCAN+rVV10, as means over each group. For the surface's own atoms, two numbers are the values before and after the modification. Bonds are judged by distance. A back bond joins two of the starting surface's atoms, other than H and terminal groups, and counts as broken once it's 25% longer or another atom has gone into it. ICOHP (more negative for a stronger covalent bond, and not a bond energy) and the bond order ICOBI come from our DFT code's own, still provisional projection, and compare only between bonds of the same elements. Bader's charges are left out where their basins are in doubt. Löwdin's depend on the projection, and show only trends.", "added_atoms": [{"atoms": "2 F, bonded to 1 Al", "height_over_those_Å": 1.57, "Bader_charge_e": -0.89, "Löwdin_charge_e": -0.55, "F–Al": {"length_Å": 1.66, "ICOHP_eV": -7.64, "ICOBI": 0.63}}, {"atoms": "1 F, bonded to 2 Al, with at least one of those over 0.6 Å above it", "height_over_those_Å": 0.11, "Bader_charge_e": -0.92, "Löwdin_charge_e": -0.47, "F–Al": {"length_Å": 1.9, "range_Å": [1.72, 2.08], "ICOHP_eV": -4.59, "ICOBI": 0.34}}, {"atoms": "3 H, bonded to 1 O", "height_over_those_Å": 0.57, "Bader_charge_e": 0.62, "Löwdin_charge_e": 0.43, "H–O": {"length_Å": 0.965, "ICOHP_eV": -9.28, "ICOBI": 0.79}}], "lowest_and_highest_added_atom_over_the_starting_top_Å": [-3.09, 1.16], "mean_distance_to_the_nearest_like_added_atom_Å": {"F": 4.29, "H": 3.58}, "the_surface's_atoms": [{"atoms": "3 Al, bonded to 1 F of the added atoms", "rise_Å": 0.21, "Bader_charge_e": [2.58, 2.6], "change_of_Löwdin_charge_e": 0.02, "back_bonds_an_atom": {"before": 4.3, "kept": 4.0, "broken": 0.3}, "kept_back_bonds": {"to": "O", "length_Å": [1.802, 1.847], "ICOHP_eV": [-5.74, -5.22], "ICOBI": [0.526, 0.468]}}, {"atoms": "1 lifted Al, bonded to 1 F of the added atoms", "rise_Å": 1.79, "Bader_charge_e": [2.57, 2.59], "change_of_Löwdin_charge_e": 0.09, "back_bonds_an_atom": {"before": 4.0, "kept": 3.0, "broken": 1.0}, "kept_back_bonds": {"to": "O", "length_Å": [1.796, 1.795], "ICOHP_eV": [-5.96, -5.78], "ICOBI": [0.568, 0.545]}}, {"atoms": "3 O, bonded to 1 H of the added atoms", "rise_Å": -0.02, "Bader_charge_e": [-1.68, -1.49], "change_of_Löwdin_charge_e": 0.14, "back_bonds_an_atom": {"before": 2.0, "kept": 2.0}, "kept_back_bonds": {"to": "Al", "length_Å": [1.703, 1.865], "ICOHP_eV": [-7.5, -5.19], "ICOBI": [0.757, 0.468]}}], "broken_back_bonds_in_the_cell": 2}, "levels_eV": {"about": "The edges are the highest filled and lowest empty levels on the mesh, from the vacuum over the top face. The whole slab's are often states of its untreated back, so the upper half's take only levels with a third or more of their weight above about the starting slab's middle, and can jump by 1 eV or more as a level crosses that share. They are a thin slab's, which may be surface states, and aren't the bulk's ionisation energy or electron affinity.", "edges": {"r²SCAN+rVV10": {"before": {"whole_slab": [-7.21, -2.87], "upper_half": [-7.21, -2.87]}, "after": {"whole_slab": [-7.79, -3.37], "upper_half": [-7.79, -3.37]}}, "HSE06": {"before": {"whole_slab": [-8.04, -2.64], "upper_half": [-8.04, -2.64]}, "after": {"whole_slab": [-8.65, -3.17], "upper_half": [-8.65, -2.5]}}}, "rise_of_the_vacuum_level_over_the_held_atoms'_potential": {"r²SCAN+rVV10": 0.63, "RPBE": 0.64, "rev-vdW-DF2": 0.61, "HSE06": 0.66}}, "other_structures": {"others_that_r²SCAN+rVV10_relaxed_to_within_0.01_to_0.2_eV_a_cell": 4, "some_with_other_sites_or_bonds (which needn't be the next lowest)": [{"r²SCAN+rVV10_energy_above_this_one_eV_a_cell": 0.34, "added_atoms": "3 H bonded to 1 O; 2 F bonded to 2 Al, with at least one of those over 0.6 Å above it; 1 F bonded to 1 Al. Broken bonds of the surface's own: 3. New ones: 5."}, {"r²SCAN+rVV10_energy_above_this_one_eV_a_cell": 0.87, "added_atoms": "3 H bonded to 1 O; 2 F bonded to 2 Al; 1 F bonded to 1 Al. Broken bonds of the surface's own: 0. New ones: 1."}]}, "structure": {"about": "Relaxed in r²SCAN+rVV10, in Cartesian Å, and without its 36 deepest atoms.", "cell": [[10.363, 0.0, 0.0], [-0.074, 10.699, 0.0], [0.0, 0.0, 30.0]], "added": ["F 5.68 2.84 13.25", "F 9.80 2.26 13.12", "H 9.23 6.69 12.72", "H 1.80 3.40 11.82", "H 0.87 8.78 11.57", "F 8.14 3.23 9.01"], "others": ["O 8.93 6.77 11.82", "Al 6.03 2.74 11.64", "Al 9.14 2.35 11.59", "O 8.72 4.12 11.33", "O 2.59 3.63 11.32", "O 7.41 1.73 11.29", "O 1.15 7.90 11.26", "O 3.56 9.57 11.18", "O 6.11 4.45 11.06", "Al 7.68 5.51 11.05", "O 4.76 1.68 10.85", "O 9.49 0.63 10.85", "O 3.53 6.40 10.78", "O 6.46 6.88 10.72", "O 6.31 9.86 10.71", "Al 2.90 8.09 10.64", "Al 4.73 10.62 10.51", "Al 10.17 6.83 10.48", "O 0.73 5.35 10.47", "Al 7.84 0.18 10.41", "O 0.17 2.76 10.34", "Al 5.14 5.71 10.26", "Al 3.38 2.52 10.14", "Al 2.44 5.06 10.12", "Al 6.87 8.35 9.89", "O 8.51 9.01 9.85", "Al 9.77 4.25 9.80", "Al 0.48 1.14 9.75", "O 8.70 5.92 9.52", "O 0.91 10.11 9.51", "O 2.33 1.35 9.42", "O 3.83 3.99 9.30", "Al 9.97 9.17 8.91", "O 2.78 8.48 8.89", "O 0.19 7.48 8.76", "O 4.43 10.57 8.68", "Al 2.55 10.34 8.67", "O 7.25 0.51 8.61", "O 5.29 5.83 8.55", "O 2.34 5.68 8.44", "O 9.86 1.30 8.20", "O 6.28 8.43 8.18", "Al 1.88 7.26 8.04", "Al 8.21 1.85 7.99", "O 10.08 4.56 7.92", "Al 5.93 10.19 7.75", "Al 8.89 5.92 7.71", "Al 4.01 4.95 7.60", "O 9.97 9.60 7.25", "Al 5.88 6.84 7.18", "O 7.27 5.50 7.12", "O 1.94 10.63 6.96", "Al 0.95 4.02 6.78", "Al 0.23 0.58 6.74", "O 4.10 6.63 6.67", "O 2.73 4.05 6.62", "O 7.60 2.53 6.50", "O 9.01 7.10 6.36", "O 1.59 7.61 6.33", "O 0.80 2.33 6.24", "O 5.13 4.17 6.17", "Al 10.31 8.27 6.16", "Al 6.88 4.15 6.11"]}, "run_times": ["r²SCAN+rVV10 relaxation of the starting surface in our DFT code, with other functionals' single points (99 atoms): 1,185 s on 16 vCPUs (Intel Xeon).", "r²SCAN+rVV10 relaxations of a gas in our DFT code, with other functionals' single points, 3 runs (2 to 4 atoms): 85 to 1,851 s each on 8 vCPUs (AMD EPYC).", "relaxations with the treatment undone, on the learned potential PET-MAD-S (1.6): 38 s on 16 vCPUs (Intel Xeon 6975P-C).", "HSE06 single points in our DFT code, from r²SCAN+rVV10's states (99 atoms): 407 s on 32 vCPUs (Intel Xeon).", "basin hopping on the learned potentials PET-MAD-XS and PET-MAD-S (1.6), 2 runs (105 atoms): 1,374 to 1,866 s each on 16 vCPUs (AMD EPYC, Intel Xeon).", "random changes to structures, with no calculation: 7 s on 4 vCPUs (Intel Xeon).", "relaxations with a learned potential, and not DFT, 3 runs (105 atoms): 1 to 26 s each on one shared H100.", "r²SCAN+rVV10 relaxations of a coverage's candidates in our DFT code, with other functionals' single points (105 atoms): 3,988 s on 16 vCPUs (Intel Xeon).", "r²SCAN+rVV10 relaxations of the surfaces that products leave behind, in our DFT code, with other functionals' single points (102 atoms): 2,639 s on 16 vCPUs (Intel Xeon).", "HSE06 single points in our DFT code, from r²SCAN+rVV10's states (105 atoms): 53 s on one H100."]}